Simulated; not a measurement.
{"series": "Mo(NO)*, on the clean faces of conductors", "what_changes": "the face", "about": "These values are gathered from the members' own records, and the series may have further members that aren't given here. A pair of members is compared in the methods that have both. The methods disagree on it if two put it in opposite orders, each by more than any stated margin, and it's otherwise too close to tell if one is within that margin. Signs are counted likewise. A percentage is null where the mean size is within the margin. Agreement between methods doesn't show that they're right.", "quantities": [{"quantity": "the energy of Mo(solid) + NH3(g) + H2O(g) → Mo(NO)* + 2.5 H2(g), in eV", "methods_and_checks": ["Plane-wave PAW DFT. rev-vdW-DF2 made the structures and vibrations, from starts that learned potentials proposed, and r²SCAN+rVV10, optB88-vdW and RPBE are single points on those structures. optB88-vdW is close kin to rev-vdW-DF2, so their agreement shows little, and RPBE has no dispersion, so it binds large fragments too weakly. A star marks what is adsorbed. Each fragment is alone in its cell on a clean face, where a film that grows is crowded and rough. Energies are electronic, with no zero-point energy unless they say so. Against 9 binding energies of H, O and small molecules on Ru, Rh and Ir, derived from measurements, the mean absolute error was 0.33 eV (29% of the mean size) in rev-vdW-DF2, 0.49 (43%) in r²SCAN+rVV10, 0.33 (29%) in optB88-vdW and 0.29 (25%) in RPBE. In rev-vdW-DF2, all of them were too strong. RPBE's error is mostly that of NH₃ and two alkanes, which it binds too weakly or not at all. In rev-vdW-DF2, 7 differences between them of over 0.2 eV (0.61 on average) were 25% off, and 100% had the right sign. So rev-vdW-DF2 missed our pass mark (0.2 eV and 25%, with differences under 50% off and 85% right in sign). Trends between faces are barely tested. No measured case had a halogen, a precursor or a large ligand, or was on Mo or a compound. In all 26 whole reactions that were checked against tabulated enthalpies (of metal halides, carbonyls and RuO₄), all four methods put the way from the gaseous precursor to the film too far uphill, by a mean 1.6 to 1.9 eV a molecule (47% to 57% of the mean size). Their spread doesn't show this error, and how it's shared among the steps is unknown."], "members": [{"member": "Mo(110)", "note": "It has a ligand that touches its Mo only by another atom than the usual N, which is 3.08 Å away. In DFT 1 of its 6 starts didn't stay whole, and the lowest of those became MoN* + O*, so this minimum may be a high and short-lived one, whose energy is no guide to how strongly the face binds it.", "rev-vdW-DF2": 1.5, "r²SCAN+rVV10": 1.71, "optB88-vdW": 1.34, "RPBE": 2.15}, {"member": "Mo(111)", "note": "In DFT 1 of its 5 starts didn't stay whole, and the lowest of those became MoN* + O*, so this minimum may be a high and short-lived one, whose energy is no guide to how strongly the face binds it.", "rev-vdW-DF2": 1.09, "r²SCAN+rVV10": 1.24, "optB88-vdW": 1.0, "RPBE": 1.6}, {"member": "Mo(321)", "note": "It has a ligand that touches its Mo only by another atom than the usual N, which is 3.20 Å away. In DFT 1 of its 5 starts didn't stay whole, and the lowest of those became MoN* + O*, so this minimum may be a high and short-lived one, whose energy is no guide to how strongly the face binds it.", "rev-vdW-DF2": 0.88, "r²SCAN+rVV10": 1.06, "optB88-vdW": 0.78, "RPBE": 1.59}], "agreement": {"margin": 0.05, "all methods but RPBE": {"on_each_member's_sign": {"agree": 3, "disagree": 0}, "on_each_pair's_order": {"agree": 3, "disagree": 0}}, "all methods": {"on_each_member's_sign": {"agree": 3, "disagree": 0}, "on_each_pair's_order": {"agree": 2, "disagree": 0, "too_close_to_tell": 1}}, "r²SCAN+rVV10 against rev-vdW-DF2": {"on_each_member's_sign": {"agree": 3, "disagree": 0}, "on_each_pair's_order": {"agree": 3, "disagree": 0}, "mean_difference": 0.18, "mean_absolute_difference_as_percent_of_the_mean_size": 15.6, "mean_absolute_difference_in_changes_between_members_as_percent_of_their_mean_size": 9.7}, "optB88-vdW against rev-vdW-DF2": {"on_each_member's_sign": {"agree": 3, "disagree": 0}, "on_each_pair's_order": {"agree": 3, "disagree": 0}, "mean_difference": -0.117, "mean_absolute_difference_as_percent_of_the_mean_size": 10.1, "mean_absolute_difference_in_changes_between_members_as_percent_of_their_mean_size": 11.3}, "RPBE against rev-vdW-DF2": {"on_each_member's_sign": {"agree": 3, "disagree": 0}, "on_each_pair's_order": {"agree": 2, "disagree": 0, "too_close_to_tell": 1}, "mean_difference": 0.623, "mean_absolute_difference_as_percent_of_the_mean_size": 53.9, "mean_absolute_difference_in_changes_between_members_as_percent_of_their_mean_size": 32.3}}}]}